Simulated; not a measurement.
{"formula": "BiScTe3", "space_group": "R3m", "property": "infrared spectrum", "method": {"name": "r²SCAN+rVV10, from the harmonic vibrations at Γ and the Born charges, with the response to a field in r²SCAN", "program": "dft", "known_error": "In our tests of r²SCAN on 200 measured infrared and Raman lines of 41 crystals, half of the frequencies were within 1.6% and nine in ten within 7%, soft ones worst, but no intensity was compared with a measurement."}, "notes": ["By symmetry, the optical modes are 4A1 + 4E, seen in both Raman and infrared spectra.", "Only a few kinds of bond are examined in naming a mode's motion, so it may also stretch others.", "The lines are at their harmonic, transverse frequencies. Stability away from Γ wasn't calculated. Intensities are areas, averaged over directions and for a mole of the formula as it's written. A relative one has the largest as 100. Brackets give the direction of the field that is absorbed. Only the main shares of the kinetic energy are given.", "r²SCAN can greatly overstate the polar distortion of a salt of Pb or Bi, and the frequencies and the static permittivity may then be well off.", "The remaining notes are on the crystal's structure and ground state.", "Without spin–orbit coupling, the gap in r²SCAN+rVV10 of a compound of Pb, Bi or Po can be far wider than the real one, as it is in PbTe and Bi₂Te₃.", "With spin–orbit coupling a gap in r²SCAN+rVV10 is usually too narrow, so it needn't be nearer the real one than the gap without."], "caution": "Some of these results are doubtful; see the notes after them.", "structure": {"cell": {"a": 4.248, "c": 30.965}, "sites": [["Bi", "3a", 0, 0, 0], ["Sc", "3a", 0, 0, 0.2038], ["Te", "3a", 0, 0, 0.3895], ["Te", "3a", 0, 0, 0.5946], ["Te", "3a", 0, 0, 0.8221]], "relaxed_in": "r²SCAN+rVV10", "starting_structure": "a calculated one, made by putting other elements into a structure from the Materials Project or the Crystallography Open Database and relaxing it with the learned potential PET-OMat"}, "values": {"infrared_active_lines": 8, "strongest_line_cm-1": 178, "its_intensity_km_per_mol": 1134, "total_intensity_km_per_mol": 2048, "highest_polar_longitudinal_frequency_cm-1": 243, "lines": [{"frequency_cm-1": 41, "symmetry": "E (⊥ c)", "relative_intensity": 11, "raman_active": true, "kinetic_energy": "Te 53%, Bi 38%"}, {"frequency_cm-1": 67, "symmetry": "A1 (∥ c)", "relative_intensity": 5, "raman_active": true, "kinetic_energy": "Te 70%, Bi 25%"}, {"frequency_cm-1": 86, "symmetry": "E (⊥ c)", "relative_intensity": 28, "raman_active": true, "kinetic_energy": "Te 90%"}, {"frequency_cm-1": 112, "symmetry": "E (⊥ c)", "relative_intensity": 21, "raman_active": true, "kinetic_energy": "Te 78%, Bi 22%", "motion": "stretches Bi–Te"}, {"frequency_cm-1": 120, "symmetry": "A1 (∥ c)", "relative_intensity": 1, "raman_active": true, "kinetic_energy": "Te 100%"}, {"frequency_cm-1": 160, "symmetry": "A1 (∥ c)", "relative_intensity": 0, "raman_active": true, "kinetic_energy": "Te 58%, Bi 42%", "motion": "stretches Bi–Te"}, {"frequency_cm-1": 178, "symmetry": "E (⊥ c)", "relative_intensity": 100, "raman_active": true, "kinetic_energy": "Sc 81%, Te 19%", "motion": "stretches Sc–Te"}, {"frequency_cm-1": 234, "symmetry": "A1 (∥ c)", "relative_intensity": 14, "raman_active": true, "kinetic_energy": "Sc 87%", "motion": "stretches Sc–Te"}]}, "ground_state": {"method": "r²SCAN+rVV10", "program": "dft", "energy_above_hull_meV_per_atom": 23, "magnetic_order": "none"}, "notes_on_the_results": {"notes": ["The Born charges, as means over directions and each element's atoms, are 4.45 for Bi, 3.90 for Sc and −2.78 for Te. A line's dipole needn't follow from the mean Born charges, since their principal values run from 2.17 to 5.59 for Bi, from 2.27 to 4.72 for Sc and from −4.18 to 0.69 for Te.", "Spin–orbit coupling closes the gap in r²SCAN+rVV10, so these values, which leave it out, may be far off."]}, "run_times": {"this_property": ["r²SCAN+rVV10 finite-difference Γ-point phonons with their ground state (5 atoms, 169 k-points): 25 s on 16 vCPUs (AMD EPYC).", "r²SCAN DFPT permittivity and Born charges with their ground state (5 atoms, 169 k-points, further k-points of its own for the field's response): 39 s on 16 vCPUs (AMD EPYC).", "Together these used 17 vCPU-minutes."]}}